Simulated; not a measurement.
{"formula": "Y6As5P", "space_group": "C2/m", "property": "plasma frequency and Fermi velocity", "method": {"name": "r²SCAN", "program": "The DFT code and BoltzTraP2 26.3.1", "known_error": "In our tests on 28 metals, its plasma frequencies missed the measured ones by 13% in the median and were mostly too high, most of all in the magnets Fe and FeSn, at 1.7 and 2.6 times the measured."}, "notes": ["BoltzTraP2 interpolated the bands from 595 irreducible k-points. The sums over the Fermi surface are at 300 K, without spin–orbit coupling. The plasma frequency is Drude's, unscreened. All electrons are taken to have one mean free path λ, which isn't calculated. Correlations that make electrons heavier are left out."], "structure": {"cell": {"a": 7.107, "b": 12.309, "c": 7.103, "beta": 109.47}, "sites": [["Y", "4i", 0.2532, 0, 0.7481], ["Y", "8j", 0.2474, 0.3352, 0.748], ["As", "2a", 0, 0, 0], ["As", "4g", 0, 0.3325, 0], ["As", "4h", 0, 0.1666, 0.5], ["P", "2d", 0, 0.5, 0.5]], "relaxed_in": "r²SCAN", "starting_structure": "a calculated one from the Alexandria database"}, "values": {"plasma_frequency_eV": 1.73, "rms_fermi_velocity_1e5_m_per_s": 6.1, "resistivity_times_mean_free_path_1e-16_ohm_m2": 102, "lowest_plasma_frequency_eV": 1.73, "highest_plasma_frequency_eV": 1.74, "resistivity_times_mean_free_path_along_best_axis_1e-16_ohm_m2": 101, "resistivity_times_mean_free_path_along_worst_axis_1e-16_ohm_m2": 102}, "ground_state": {"method": "r²SCAN", "program": "dft", "energy_above_hull_meV_per_atom": 2, "magnetic_order": "none"}, "notes_on_the_results": {"notes": ["The plasma frequency is 1.74 eV along b and 1.73 across that direction, with a root mean square of 1.73. On their own k-mesh, these sums have 0.075 states per eV and atom at the Fermi level.", "The resistivity times λ is 101 × 10⁻¹⁶ Ω m² at 11° from [101] and 102 across that direction, with a harmonic mean of 102."]}, "run_times": {"this_property": ["r²SCAN single point with band energies, 5 runs (12 atoms, 180 k-points): from 15 s (bands at 88 k-points) to 26 s (bands at 595 k-points) on 16 vCPUs (AMD EPYC), summing to 1.8 min.", "BoltzTraP2, band interpolation and Boltzmann transport, 3 runs (12 atoms): from 4 s (5 bands, 88 irreducible k-points) to 6 s (6 bands, 214 irreducible k-points) on 4 vCPUs (Intel Xeon), summing to 15 s.", "Together these used 30 vCPU-minutes."]}}